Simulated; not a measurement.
{"formula": "Sc4RhIr2", "space_group": "R-3m", "property": "phonon-limited electrical resistivity", "method": {"name": "Harmonic phonons and their coupling to the electrons by linear response in PBEsol, with spin–orbit coupling, and then the Boltzmann equation, whose result our own script scales to the converged plasma energy", "program": "dft", "known_error": "In our tests on 16 heavy metals it gave 0.6 to 1.3 times the measured resistivities, and typically 0.85 times."}, "notes": ["The mesh of phonons stands for a supercell 13 Å wide. The electrons' smearing of 0.4 eV, with which the phonons were calculated, can hide a weak charge-density wave. For the sums over the Fermi surface, the phonons and their coupling were interpolated onto a much denser mesh.", "The resistivity that is given without an axis is the inverse of the conductivity's mean over directions, the mean free path is a mean too, and the plasma energy a root mean square.", "In our tests on 19 superconductors, which were without spin–orbit coupling, λ in PBEsol missed the value inferred from experiment by a factor of 1.4 on average.", "It's in PBEsol since we don't run r²SCAN's linear response with spin–orbit coupling."], "caution": "Some of these results are doubtful; see the notes after them.", "values": {"resistivity_300K_microohm_cm": 24, "resistivity_by_axis_300K_microohm_cm": {"a": 26, "c": 20}, "resistivity_rise_300K_percent_per_K": 0.37, "resistivity_77K_microohm_cm": 3.5, "resistivity_of_8nm_wire_along_best_of_three_axes_300K_microohm_cm": 41, "current_weighted_mean_free_path_300K_nm": 8.2, "drude_lifetime_300K_fs": 18, "electronic_thermal_conductivity_by_wiedemann_franz_300K_W_per_m_K": 31, "plasma_energy_eV": 3.4, "plasma_energy_by_axis_eV": {"a": 3.2, "c": 3.7}, "root_mean_square_fermi_speed_1e6_m_per_s": 0.38, "states_of_both_spins_at_fermi_level_per_eV_per_atom": 0.55, "electron_phonon_coupling_lambda": 0.24, "transport_electron_phonon_coupling": 0.24, "phonon_energy_below_which_half_of_the_transport_coupling_lies_meV": 18, "phonon_energy_below_which_half_of_the_resistivity_at_77K_lies_meV": 13}, "structure": {"cell": {"a": 4.514, "c": 22.103}, "sites": [["Sc", "6c", 0, 0, 0.1269], ["Sc", "6c", 0, 0, 0.3778], ["Rh", "3a", 0, 0, 0], ["Ir", "6c", 0, 0, 0.2511]], "relaxed_in": "r²SCAN", "starting_structure": "a calculated one from the Alexandria database"}, "ground_state": {"method": "r²SCAN", "program": "dft", "energy_above_hull_meV_per_atom": 6, "magnetic_order": "none"}, "notes_on_the_results": {"notes": ["The values aren't for the structure given, but for the one to which it relaxes again in PBEsol without spin–orbit coupling, where its volume is 2.3% smaller.", "In μΩ cm, the resistivity is 1207 times the transport coupling, λ_tr, over the square of the plasma energy in eV, times 0.95 for how fully 300 K excites the phonons, and times 1.00 for the rest: the current favours the states that scatter least, and the bands change within kT of the Fermi level. The rise with temperature and the value at 77 K are by Ziman's formula, which at 77 K lay 10 to 80% above the full Boltzmann equation in our tests.", "The wire is a square one along c, the best of three directions at right angles, whose walls scatter every electron diffusely. Wires in other directions may differ: in our two tests on cubic metals, they gave up to 7% more in NiAl, and about twice as much in ReO₃.", "The mean free path isn't scaled to the converged plasma energy, and its convergence with the mesh for the Fermi surface wasn't checked. With an eighth of the points on the mesh for the Fermi surface, the resistivity comes out 2% higher, and changes by up to 3% along single directions, and the wire's differs by 1%. The full mesh's density of states is within 3% of the converged one. The phonons' own mesh wasn't refined. At q = (0, 0, 1.5) and q = (0.5, 0, 0.5) in the reciprocal axes of the cell that is given, where a distortion would double the primitive cell, the phonons are merely interpolated, so an instability there could be missed."]}, "run_times": {"this_property": ["PBEsol single point, 2 runs (7 atoms): 6 s (64 k-points) and 18 s (864 k-points) on 4 vCPUs (Intel Xeon).", "PBEsol relaxation (7 atoms, 256 k-points, 6 steps): 17 s on 4 vCPUs (Intel Xeon).", "PBEsol+SOC DFPT electron–phonon coupling with its ground state, Boltzmann resistivity and Eliashberg equations (7 atoms, 432 k-points, 16-point q-mesh, 8,192-point fine k- and q-mesh): 41 min on 60 vCPUs (Intel Xeon).", "Together these used 41 vCPU-hours."]}}